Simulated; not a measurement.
{"formula": "TiTaAuC", "space_group": "R3m", "property": "plasma frequency and Fermi velocity", "method": {"name": "r²SCAN", "program": "The DFT code and BoltzTraP2 26.3.1", "known_error": "In our tests on 28 metals, its plasma frequencies missed the measured ones by 13% in the median and were mostly too high, most of all in the magnets Fe and FeSn, at 1.7 and 2.6 times the measured."}, "notes": ["BoltzTraP2 interpolated the bands from 1008 irreducible k-points. The sums over the Fermi surface are at 300 K, without spin–orbit coupling. The plasma frequency is Drude's, unscreened. All electrons are taken to have one mean free path λ, which isn't calculated. Correlations that make electrons heavier are left out."], "structure": {"cell": {"a": 3.109, "c": 20.538}, "sites": [["Ti", "3a", 0, 0, 0], ["Ta", "3a", 0, 0, 0.2194], ["Au", "3a", 0, 0, 0.7752], ["C", "3a", 0, 0, 0.6102]], "relaxed_in": "r²SCAN", "starting_structure": "a calculated one from the Alexandria database"}, "values": {"plasma_frequency_eV": 2.41, "rms_fermi_velocity_1e5_m_per_s": 3.56, "resistivity_times_mean_free_path_1e-16_ohm_m2": 31.7, "lowest_plasma_frequency_eV": 1.64, "highest_plasma_frequency_eV": 2.72, "resistivity_times_mean_free_path_along_best_axis_1e-16_ohm_m2": 25.2, "resistivity_times_mean_free_path_along_worst_axis_1e-16_ohm_m2": 65.5}, "ground_state": {"method": "r²SCAN", "program": "dft", "energy_above_hull_meV_per_atom": 101, "magnetic_order": "none"}, "notes_on_the_results": {"notes": ["The plasma frequency is 2.72 eV in the ab plane and 1.64 along c, with a root mean square of 2.41. On their own k-mesh, these sums have 0.25 states per eV and atom at the Fermi level.", "The resistivity times λ is 25.2 × 10⁻¹⁶ Ω m² in the ab plane and 65.5 along c, with a harmonic mean of 31.7."]}, "run_times": {"this_property": ["r²SCAN single point with band energies, 4 runs (4 atoms, 800 k-points): from 10 s (bands at 144 k-points) to 19 s (bands at 320 k-points) on 4 vCPUs (AMD EPYC), summing to 61 s.", "r²SCAN single point with band energies (4 atoms, 800 k-points, bands at 1,008 k-points): 10 s on 16 vCPUs (AMD EPYC).", "BoltzTraP2, band interpolation and Boltzmann transport, 3 runs (4 atoms, 3 bands): from 3 s (144 irreducible k-points) to 11 s (1,008 irreducible k-points) on 4 vCPUs (AMD EPYC), summing to 18 s.", "Together these used 7.9 vCPU-minutes."]}}